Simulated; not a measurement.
{"material": "Pd on diamond(111)", "family": "contacts to diamond", "design": {"semiconductor": "diamond", "face": "(111)", "contact": "Pd", "termination": null}, "name": "Pd on diamond(111)", "semiconductor": "diamond", "semiconductor_face": "(111)", "contact": "Pd", "contact_structure": "fcc", "contact_space_group": "Fm-3m", "spin": "none, so any magnetic order is left out", "terminating_element": null, "segregated_element": null, "method": "Periodic cells of alternating semiconductor and contact, each with two interfaces and its own orientation of the contact, which takes the strain. The learned potential PET-MAD chose each cell's endings and arrangement. Our DFT code then relaxed all but the semiconductor's middle in r²SCAN (PAW, 480 eV). A barrier joins r²SCAN's Fermi level to the bulk's HSE06 band edges through the electrostatic potential in that middle, with spin–orbit coupling in the valence edge. It and the interface energy are means of the cell's two interfaces. The interface energy is against the bulk semiconductor and the strained contact, whose strain energy is the learned potential's, at the chemical potentials given, which are in the middle of any range that is left free, and against the pure element for any added atoms. That with no reservoir has each cell at the potentials that favour it least, of those that the two crystals allow. A relaxation has settled once its forces are under 0.12 eV/Å and the next step promises under 0.03 eV, or once they are under 0.35 eV/Å and two steps have gained under 0.03 eV.", "check_against_measurements": {"summary": "This method failed its comparison with measurements on such contacts. Against published hole barriers of 38 contacts on bare or terminated diamond, it was 0.62 eV off (root mean square), and 0.31 eV too high on average. The difference between two contacts or terminations was 0.66 eV off, which ties with the 0.67 eV of predicting none. Compounds and interface energies are unchecked. That comparison came before terminated faces were made to keep their order, and a rerun of most of those cases was no better. The calculated gap is 5.30 eV, against a measured 5.47 (as quoted by Baumann and Nemanich, Journal of Applied Physics 83, 2072, 1998). So these values are this method's, and aren't known to be a real contact's.", "properties": {}}, "notes": ["every interface is clean and at 0 K; the search lets the outer 3 to 4 Å of each crystal mix, which for a reactive metal can take up most or all of the contact, as that may be only 11 Å thick", "the search is short and can miss the lowest arrangement, and the barriers have no image lowering or band bending", "the k-mesh is shifted to leave out the zone's centre, so states at a band's very edge aren't sampled; a negative barrier means that the Fermi level lies in the band, and its size is rough", "VASP supplied the band edges' small steps from the k-mesh to the true extrema, and the spin–orbit shift"], "electron_barrier_eV": 4.08, "hole_barrier_eV": 1.22, "hse06_band_gap_eV": 5.3, "interface_energy_J_per_m2": 3.4, "interface_energy_with_no_reservoir_J_per_m2": 3.4, "values_are": "means over the cells", "cells_without_a_result": 0, "barrier_standard_error_eV": 0.08, "barrier_standard_error_is": "from the 0.14 eV by which such a contact's cells usually scatter", "chemical_potentials_against_the_elements_eV": {"C": 0.0, "Pd": 0.0}, "cells": [{"contact_face": "(111)", "contact_strains_percent": [3.3, 3.3], "area_angstrom2": 49.4, "formula": "C162Pd49", "electron_barrier_eV": 4.02, "hole_barrier_eV": 1.27, "interface_energy_J_per_m2": 3.39, "k_mesh": [4, 4, 1], "largest_force_eV_per_angstrom": 0.139, "relaxation_settled": true, "thickest_mixed_layer_angstrom": 0.0, "contact_atoms": 49, "contact_atoms_over_3.6_angstrom_from_the_semiconductors": 35, "structure_from_the_learned_potential": {"lattice_angstrom": [[7.553, 0.0, 0.0], [-3.777, 6.541, 0.0], [-0.004, -0.591, 34.131]], "species": ["Pd", "Pd", "Pd", "Pd", "Pd", "Pd", "Pd", "Pd", "Pd", "Pd", "Pd", "Pd", "Pd", "Pd", "C", "C", "C", "C", "C", "C", "C", "C", "C", "C", "C", "C", "C", "C", "C", "C", "C", "C", "C", "C", "C", "C", "C", "C", "C", "C", "C", "C", "C", "C", "C", "C", "C", "C", "C", "C", "C", "C", "C", "C", "C", "C", "C", "C", "C", "C", "C", "C", "C", "C", "C", "C", "C", "C", "C", "C", "C", "C", "C", "C", "C", "C", "C", "C", "C", "C", "C", "C", "C", "C", "C", "C", "C", "C", "C", "C", "C", "C", "C", "C", "C", "C", "C", "C", "C", "C", "C", "C", "C", "C", "C", "C", "C", "C", "C", "C", "C", "C", "C", "C", "C", "C", "C", "C", "C", "C", "C", "C", "C", "C", "C", "C", "C", "C", "C", "C", "C", "C", "C", "C", "C", "C", "C", "C", "C", "C", "C", "C", "C", "C", "C", "C", "C", "C", "C", "C", "C", "C", "C", "C", "C", "C", "C", "C", "C", "C", "C", "C", "C", "C", "C", "C", "C", "C", "C", "C", "C", "C", "C", "C", "C", "C", "Pd", "Pd", "Pd", "Pd", "Pd", "Pd", "Pd", "Pd", "Pd", "Pd", "Pd", "Pd", "Pd", "Pd", "Pd", "Pd", "Pd", "Pd", "Pd", "Pd", "Pd", "Pd", "Pd", "Pd", "Pd", "Pd", "Pd", "Pd", "Pd", "Pd", "Pd", "Pd", "Pd", "Pd", "Pd"], "cartesian_positions_angstrom": [[5.047, 1.527, -12.762], [2.94, 3.441, -12.688], [2.296, 0.628, -12.681], [3.438, 6.151, -12.673], [0.692, 5.27, -12.664], [0.198, 2.427, -12.656], [-1.922, 4.39, -12.651], [3.891, 0.412, -10.522], [4.674, 3.046, -10.51], [6.551, 1.056, -10.508], [1.991, 2.316, -10.454], [2.151, 5.004, -10.421], [-0.326, 3.803, -10.408], [-2.506, 5.949, -10.325], [3.785, 0.707, -8.466], [5.017, 2.905, -8.463], [2.484, 2.877, -8.465], [1.254, 0.706, -8.44], [1.309, 5.082, -8.447], [6.296, 0.752, -8.461], [-0.024, 2.945, -8.452], [3.774, 5.088, -8.44], [-1.264, 5.092, -8.442], [3.757, 3.617, -8.028], [-0.003, 1.467, -8.03], [0.019, 5.802, -8.025], [2.52, 1.432, -8.004], [5.026, 1.454, -8.004], [-1.283, 3.644, -7.984], [1.253, 3.631, -7.984], [2.536, 5.836, -7.99], [-2.524, 5.809, -7.964], [3.765, 3.633, -6.416], [2.516, 1.443, -6.415], [0.01, 5.813, -6.411], [5.032, 1.451, -6.422], [0.008, 1.462, -6.416], [-1.27, 3.639, -6.401], [1.261, 3.631, -6.405], [2.524, 5.827, -6.41], [-2.526, 5.81, -6.397], [3.774, 2.175, -5.916], [-1.262, 2.18, -5.918], [1.264, 6.543, -5.906], [2.515, -0.01, -5.91], [1.262, 2.177, -5.907], [5.024, 4.361, -5.902], [0.0, 4.361, -5.911], [2.517, 4.369, -5.909], [0.001, 0.008, -5.907], [6.294, 2.179, -4.368], [3.774, 2.18, -4.369], [5.033, 0.003, -4.363], [-1.26, 6.538, -4.364], [-0.001, 4.361, -4.366], [1.26, 2.182, -4.364], [5.033, 4.359, -4.362], [2.519, 4.361, -4.361], [0.001, 0.003, -4.365], [5.031, 2.906, -3.856], [3.777, 5.088, -3.852], [6.296, 0.725, -3.852], [-0.0, 2.907, -3.855], [-1.259, 5.086, -3.854], [1.258, 0.729, -3.854], [2.519, 2.906, -3.854], [1.26, 5.089, -3.855], [3.772, 0.727, -3.856], [5.036, 2.907, -2.313], [3.777, 5.088, -2.313], [6.294, 0.727, -2.313], [0.0, 2.907, -2.313], [-1.259, 5.088, -2.313], [1.259, 0.727, -2.313], [2.518, 2.907, -2.313], [1.259, 5.088, -2.313], [3.777, 0.727, -2.313], [-1.259, 3.634, -1.799], [-2.518, 5.814, -1.799], [0.0, 1.454, -1.799], [1.259, 3.634, -1.799], [0.0, 5.814, -1.799], [2.518, 1.454, -1.799], [3.777, 3.634, -1.799], [2.518, 5.814, -1.799], [5.036, 1.454, -1.799], [-1.259, 3.634, -0.257], [-2.518, 5.814, -0.257], [0.0, 1.454, -0.257], [1.259, 3.634, -0.257], [0.0, 5.814, -0.257], [2.518, 1.454, -0.257], [3.777, 3.634, -0.257], [2.518, 5.814, -0.257], [5.036, 1.454, -0.257], [0.0, 4.361, 0.257], [-1.259, 6.541, 0.257], [1.259, 2.18, 0.257], [2.518, 4.361, 0.257], [1.259, 6.541, 0.257], [3.777, 2.18, 0.257], [5.036, 4.361, 0.257], [0.0, 0.0, 0.257], [-1.259, 2.18, 0.257], [0.0, 4.361, 1.799], [-1.259, 6.541, 1.799], [1.259, 2.18, 1.799], [2.518, 4.361, 1.799], [1.259, 6.541, 1.799], [3.777, 2.18, 1.799], [5.036, 4.361, 1.799], [0.0, 0.0, 1.799], [-1.259, 2.18, 1.799], [1.259, 5.088, 2.313], [3.777, 0.727, 2.313], [2.518, 2.907, 2.313], [3.777, 5.088, 2.313], [6.294, 0.727, 2.313], [5.036, 2.907, 2.313], [-1.259, 5.088, 2.313], [1.259, 0.727, 2.313], [0.0, 2.907, 2.313], [1.258, 5.087, 3.855], [3.779, 0.726, 3.856], [2.519, 2.906, 3.853], [3.776, 5.091, 3.851], [6.293, 0.726, 3.855], [5.035, 2.906, 3.855], [-1.256, 5.089, 3.856], [1.26, 0.727, 3.853], [0.001, 2.909, 3.854], [3.776, 3.634, 4.364], [-2.519, 5.814, 4.365], [2.519, 5.815, 4.368], [-0.0, 1.454, 4.366], [1.26, 3.636, 4.368], [-1.257, 3.634, 4.366], [0.004, 5.816, 4.368], [5.034, 1.453, 4.373], [2.518, 1.454, 4.365], [3.775, 3.627, 5.908], [-2.524, 5.812, 5.91], [2.525, 5.815, 5.913], [1.254, 3.639, 5.914], [-0.002, 1.455, 5.912], [-1.256, 3.636, 5.912], [2.516, 1.455, 5.91], [0.001, 5.823, 5.912], [5.042, 1.453, 5.922], [2.523, 4.359, 6.402], [5.034, 4.35, 6.401], [-1.266, 6.541, 6.411], [1.268, 6.537, 6.419], [1.255, 2.187, 6.408], [-1.256, 2.184, 6.427], [-0.004, 4.376, 6.42], [3.772, 2.171, 6.42], [0.005, 0.004, 6.423], [5.031, 4.34, 7.972], [2.527, 4.359, 7.979], [2.508, -0.001, 7.992], [1.247, 2.205, 7.993], [6.288, 2.178, 8.012], [1.276, 6.528, 8.01], [3.77, 2.156, 8.033], [0.016, 0.008, 8.026], [-0.014, 4.36, 8.038], [3.801, 5.085, 8.437], [1.278, 5.068, 8.449], [2.509, 2.916, 8.442], [1.275, 0.768, 8.456], [-1.305, 5.092, 8.452], [5.018, 2.886, 8.459], [-0.02, 2.916, 8.474], [3.782, 0.681, 8.463], [6.311, 0.724, 8.47], [2.221, 4.39, 10.354], [-2.356, 5.23, 10.382], [1.692, 1.413, 10.446], [0.162, 6.502, 10.46], [4.652, 2.642, 10.502], [-0.251, 3.268, 10.516], [6.553, 0.63, 10.534], [-0.872, 5.0, 12.636], [3.93, 4.133, 12.646], [0.71, 0.291, 12.687], [1.304, 3.101, 12.701], [1.749, 5.905, 12.688], [3.426, 1.336, 12.694], [6.13, 2.201, 12.764], [0.197, 1.879, 14.899], [5.037, 0.943, 14.896], [2.351, 0.018, 14.868], [-1.982, 3.778, 14.876], [2.898, 2.832, 14.887], [3.41, 5.631, 14.881], [0.708, 4.677, 14.883], [-0.354, 3.443, 17.074], [4.509, 2.512, 17.068], [1.807, 1.572, 17.069], [-2.512, 5.316, 17.065], [2.344, 4.372, 17.07], [6.657, 0.637, 17.075], [0.184, 6.242, 17.066], [-0.887, 5.009, 19.258], [3.98, 4.058, 19.252], [1.267, 3.122, 19.268], [0.711, 0.327, 19.255], [1.81, 5.91, 19.25], [6.132, 2.21, 19.258], [3.415, 1.26, 19.241]]}, "structure_relaxed_in_r2scan": {"lattice_angstrom": [[7.553, 0.0, 0.0], [-3.777, 6.541, 0.0], [-0.069, -0.65, 34.103]], "species": ["Pd", "Pd", "Pd", "Pd", "Pd", "Pd", "Pd", "Pd", "Pd", "Pd", "Pd", "Pd", "Pd", "Pd", "C", "C", "C", "C", "C", "C", "C", "C", "C", "C", "C", "C", "C", "C", "C", "C", "C", "C", "C", "C", "C", "C", "C", "C", "C", "C", "C", "C", "C", "C", "C", "C", "C", "C", "C", "C", "C", "C", "C", "C", "C", "C", "C", "C", "C", "C", "C", "C", "C", "C", "C", "C", "C", "C", "C", "C", "C", "C", "C", "C", "C", "C", "C", "C", "C", "C", "C", "C", "C", "C", "C", "C", "C", "C", "C", "C", "C", "C", "C", "C", "C", "C", "C", "C", "C", "C", "C", "C", "C", "C", "C", "C", "C", "C", "C", "C", "C", "C", "C", "C", "C", "C", "C", "C", "C", "C", "C", "C", "C", "C", "C", "C", "C", "C", "C", "C", "C", "C", "C", "C", "C", "C", "C", "C", "C", "C", "C", "C", "C", "C", "C", "C", "C", "C", "C", "C", "C", "C", "C", "C", "C", "C", "C", "C", "C", "C", "C", "C", "C", "C", "C", "C", "C", "C", "C", "C", "C", "C", "C", "C", "C", "C", "Pd", "Pd", "Pd", "Pd", "Pd", "Pd", "Pd", "Pd", "Pd", "Pd", "Pd", "Pd", "Pd", "Pd", "Pd", "Pd", "Pd", "Pd", "Pd", "Pd", "Pd", "Pd", "Pd", "Pd", "Pd", "Pd", "Pd", "Pd", "Pd", "Pd", "Pd", "Pd", "Pd", "Pd", "Pd"], "cartesian_positions_angstrom": [[5.065, 1.532, -12.748], [2.954, 3.439, -12.671], [2.313, 0.634, -12.67], [3.463, 6.16, -12.655], [0.726, 5.277, -12.642], [0.206, 2.446, -12.637], [-1.903, 4.405, -12.637], [3.914, 0.414, -10.498], [4.678, 3.064, -10.489], [6.58, 1.078, -10.482], [2.002, 2.316, -10.44], [2.211, 5.013, -10.399], [-0.312, 3.83, -10.4], [-2.459, 5.957, -10.314], [3.792, 0.714, -8.471], [5.017, 2.911, -8.466], [2.495, 2.872, -8.468], [1.259, 0.699, -8.465], [1.304, 5.084, -8.466], [6.304, 0.749, -8.466], [-0.01, 2.953, -8.469], [3.774, 5.092, -8.464], [-1.257, 5.093, -8.465], [3.759, 3.629, -8.024], [0.007, 1.471, -8.035], [0.017, 5.807, -8.024], [2.521, 1.427, -8.001], [5.038, 1.458, -8.004], [-1.277, 3.642, -7.991], [1.265, 3.636, -7.985], [2.533, 5.832, -7.983], [-2.518, 5.805, -7.962], [3.768, 3.633, -6.424], [2.522, 1.44, -6.42], [0.009, 5.808, -6.424], [5.038, 1.456, -6.423], [0.009, 1.465, -6.427], [-1.264, 3.638, -6.416], [1.262, 3.635, -6.415], [2.528, 5.825, -6.412], [-2.518, 5.808, -6.403], [3.776, 2.178, -5.918], [-1.257, 2.184, -5.92], [1.264, 6.544, -5.917], [2.522, -0.008, -5.914], [1.267, 2.18, -5.917], [5.031, 4.357, -5.909], [0.002, 4.36, -5.913], [2.519, 4.365, -5.915], [0.006, 0.008, -5.912], [6.297, 2.179, -4.37], [3.777, 2.179, -4.368], [5.036, 0.001, -4.368], [-1.256, 6.539, -4.368], [0.003, 4.361, -4.366], [1.262, 2.181, -4.368], [5.033, 4.358, -4.364], [2.519, 4.362, -4.369], [0.003, 0.004, -4.366], [5.037, 2.906, -3.856], [3.776, 5.089, -3.855], [6.296, 0.728, -3.856], [0.001, 2.907, -3.856], [-1.257, 5.086, -3.855], [1.261, 0.728, -3.855], [2.52, 2.909, -3.856], [1.262, 5.089, -3.855], [3.777, 0.725, -3.855], [5.036, 2.907, -2.313], [3.777, 5.088, -2.313], [6.294, 0.727, -2.313], [0.0, 2.907, -2.313], [-1.259, 5.088, -2.313], [1.259, 0.727, -2.313], [2.518, 2.907, -2.313], [1.259, 5.088, -2.313], [3.777, 0.727, -2.313], [-1.259, 3.634, -1.799], [-2.518, 5.814, -1.799], [0.0, 1.454, -1.799], [1.259, 3.634, -1.799], [0.0, 5.814, -1.799], [2.518, 1.454, -1.799], [3.777, 3.634, -1.799], [2.518, 5.814, -1.799], [5.036, 1.454, -1.799], [-1.259, 3.634, -0.257], [-2.518, 5.814, -0.257], [0.0, 1.454, -0.257], [1.259, 3.634, -0.257], [0.0, 5.814, -0.257], [2.518, 1.454, -0.257], [3.777, 3.634, -0.257], [2.518, 5.814, -0.257], [5.036, 1.454, -0.257], [0.0, 4.361, 0.257], [-1.259, 6.541, 0.257], [1.259, 2.18, 0.257], [2.518, 4.361, 0.257], [1.259, 6.541, 0.257], [3.777, 2.18, 0.257], [5.036, 4.361, 0.257], [0.0, 0.0, 0.257], [-1.259, 2.18, 0.257], [0.0, 4.361, 1.799], [-1.259, 6.541, 1.799], [1.259, 2.18, 1.799], [2.518, 4.361, 1.799], [1.259, 6.541, 1.799], [3.777, 2.18, 1.799], [5.036, 4.361, 1.799], [0.0, 0.0, 1.799], [-1.259, 2.18, 1.799], [1.259, 5.088, 2.313], [3.777, 0.727, 2.313], [2.518, 2.907, 2.313], [3.777, 5.088, 2.313], [6.294, 0.727, 2.313], [5.036, 2.907, 2.313], [-1.259, 5.088, 2.313], [1.259, 0.727, 2.313], [0.0, 2.907, 2.313], [1.26, 5.089, 3.855], [3.777, 0.727, 3.857], [2.519, 2.907, 3.855], [3.777, 5.089, 3.855], [6.296, 0.728, 3.856], [5.036, 2.906, 3.856], [-1.257, 5.089, 3.855], [1.259, 0.727, 3.855], [-0.0, 2.907, 3.855], [3.778, 3.632, 4.365], [-2.517, 5.814, 4.366], [2.52, 5.818, 4.367], [0.001, 1.455, 4.371], [1.258, 3.636, 4.366], [-1.257, 3.634, 4.368], [0.002, 5.816, 4.37], [5.035, 1.453, 4.371], [2.516, 1.454, 4.369], [3.776, 3.628, 5.909], [-2.519, 5.812, 5.911], [2.525, 5.817, 5.913], [1.256, 3.641, 5.914], [0.0, 1.457, 5.92], [-1.256, 3.635, 5.915], [2.516, 1.454, 5.917], [0.001, 5.82, 5.918], [5.035, 1.451, 5.924], [2.526, 4.364, 6.406], [5.033, 4.351, 6.408], [-1.264, 6.541, 6.416], [1.268, 6.537, 6.423], [1.257, 2.193, 6.418], [-1.26, 2.182, 6.424], [-0.003, 4.373, 6.429], [3.77, 2.172, 6.43], [0.008, 0.004, 6.426], [5.028, 4.344, 7.972], [2.534, 4.365, 7.97], [2.514, -0.001, 7.987], [1.251, 2.204, 7.997], [6.289, 2.175, 8.005], [1.274, 6.53, 8.007], [3.765, 2.165, 8.036], [0.017, 0.01, 8.02], [-0.01, 4.369, 8.031], [3.801, 5.094, 8.464], [1.278, 5.069, 8.467], [2.508, 2.929, 8.474], [1.28, 0.762, 8.466], [-1.301, 5.092, 8.468], [5.021, 2.888, 8.464], [-0.021, 2.921, 8.471], [3.783, 0.686, 8.476], [6.307, 0.722, 8.472], [2.264, 4.32, 10.327], [-2.394, 5.207, 10.372], [1.686, 1.383, 10.437], [0.166, 6.447, 10.431], [4.658, 2.607, 10.475], [-0.242, 3.278, 10.49], [6.561, 0.613, 10.505], [-0.874, 4.98, 12.619], [3.945, 4.095, 12.637], [0.707, 0.274, 12.674], [1.326, 3.072, 12.682], [1.759, 5.853, 12.651], [3.45, 1.29, 12.667], [6.144, 2.18, 12.749], [0.21, 1.846, 14.892], [5.044, 0.904, 14.878], [2.35, -0.011, 14.854], [-1.978, 3.747, 14.868], [2.909, 2.798, 14.883], [3.409, 5.597, 14.865], [0.707, 4.644, 14.866], [-0.365, 3.404, 17.059], [4.498, 2.468, 17.061], [1.793, 1.534, 17.057], [-2.526, 5.271, 17.047], [2.328, 4.337, 17.052], [6.644, 0.599, 17.05], [0.167, 6.204, 17.046], [-0.918, 4.965, 19.238], [3.947, 4.011, 19.235], [1.235, 3.077, 19.252], [0.67, 0.277, 19.23], [1.776, 5.862, 19.227], [6.101, 2.166, 19.238], [3.373, 1.213, 19.219]]}}, {"contact_face": "(111)", "contact_strains_percent": [3.3, 3.3], "area_angstrom2": 49.4, "formula": "C162Pd49", "electron_barrier_eV": 4.03, "hole_barrier_eV": 1.27, "interface_energy_J_per_m2": 3.4, "k_mesh": [4, 4, 1], "largest_force_eV_per_angstrom": 0.339, "relaxation_settled": true, "thickest_mixed_layer_angstrom": 0.0, "contact_atoms": 49, "contact_atoms_over_3.6_angstrom_from_the_semiconductors": 35, "structure_from_the_learned_potential": {"lattice_angstrom": [[7.553, 0.0, 0.0], [-3.777, 6.541, 0.0], [-2.334, -1.876, 34.129]], "species": ["Pd", "Pd", "Pd", "Pd", "Pd", "Pd", "Pd", "Pd", "Pd", "Pd", "Pd", "Pd", "Pd", "Pd", "C", "C", "C", "C", "C", "C", "C", "C", "C", "C", "C", "C", "C", "C", "C", "C", "C", "C", "C", "C", "C", "C", "C", "C", "C", "C", "C", "C", "C", "C", "C", "C", "C", "C", "C", "C", "C", "C", "C", "C", "C", "C", "C", "C", "C", "C", "C", "C", "C", "C", "C", "C", "C", "C", "C", "C", "C", "C", "C", "C", "C", "C", "C", "C", "C", "C", "C", "C", "C", "C", "C", "C", "C", "C", "C", "C", "C", "C", "C", "C", "C", "C", "C", "C", "C", "C", "C", "C", "C", "C", "C", "C", "C", "C", "C", "C", "C", "C", "C", "C", "C", "C", "C", "C", "C", "C", "C", "C", "C", "C", "C", "C", "C", "C", "C", "C", "C", "C", "C", "C", "C", "C", "C", "C", "C", "C", "C", "C", "C", "C", "C", "C", "C", "C", "C", "C", "C", "C", "C", "C", "C", "C", "C", "C", "C", "C", "C", "C", "C", "C", "C", "C", "C", "C", "C", "C", "C", "C", "C", "C", "C", "C", "Pd", "Pd", "Pd", "Pd", "Pd", "Pd", "Pd", "Pd", "Pd", "Pd", "Pd", "Pd", "Pd", "Pd", "Pd", "Pd", "Pd", "Pd", "Pd", "Pd", "Pd", "Pd", "Pd", "Pd", "Pd", "Pd", "Pd", "Pd", "Pd", "Pd", "Pd", "Pd", "Pd", "Pd", "Pd"], "cartesian_positions_angstrom": [[6.208, 2.19, -12.757], [0.771, 0.275, -12.688], [1.386, 3.098, -12.686], [3.494, 1.317, -12.689], [1.834, 5.884, -12.669], [4.016, 4.112, -12.655], [-0.78, 4.989, -12.655], [6.612, 0.627, -10.511], [-0.173, 3.294, -10.504], [4.704, 2.623, -10.504], [1.703, 1.399, -10.452], [0.244, 6.506, -10.455], [-2.242, 5.192, -10.415], [2.383, 4.352, -10.312], [6.305, 0.725, -8.449], [3.784, 0.703, -8.466], [1.263, 0.771, -8.457], [-1.311, 5.089, -8.459], [5.003, 2.89, -8.455], [-0.023, 2.934, -8.455], [3.764, 5.082, -8.445], [1.277, 5.084, -8.449], [2.502, 2.942, -8.447], [-0.019, 5.8, -8.033], [2.526, 1.466, -8.025], [-0.005, 1.477, -7.999], [5.032, 1.441, -7.999], [-1.292, 3.635, -7.998], [-2.536, 5.84, -8.007], [2.517, 5.818, -7.983], [3.768, 3.637, -7.98], [1.24, 3.644, -7.975], [-0.001, 1.463, -6.419], [2.519, 1.46, -6.419], [5.028, 1.449, -6.417], [-0.008, 5.806, -6.418], [-1.273, 3.636, -6.413], [2.512, 5.814, -6.408], [-2.531, 5.828, -6.41], [3.77, 3.636, -6.404], [1.246, 3.639, -6.403], [2.514, 0.003, -5.922], [5.028, -0.003, -5.913], [-1.266, 2.181, -5.914], [3.77, 2.181, -5.909], [-2.528, 4.368, -5.911], [-0.016, 4.362, -5.908], [1.258, 2.185, -5.908], [2.513, 4.361, -5.903], [-0.01, 0.008, -5.914], [2.511, 0.0, -4.366], [-0.004, 4.36, -4.365], [3.78, 2.178, -4.364], [6.283, 2.177, -4.365], [1.252, 6.546, -4.362], [5.03, 4.369, -4.363], [1.256, 2.183, -4.364], [2.512, 4.361, -4.362], [7.55, 0.001, -4.365], [5.031, 2.916, -3.85], [3.769, 5.087, -3.851], [6.29, 0.728, -3.847], [-0.01, 2.908, -3.853], [-1.262, 5.084, -3.854], [1.254, 0.733, -3.849], [2.517, 2.908, -3.852], [1.253, 5.089, -3.853], [3.767, 0.729, -3.849], [5.036, 2.907, -2.313], [3.777, 5.088, -2.313], [6.294, 0.727, -2.313], [0.0, 2.907, -2.313], [-1.259, 5.088, -2.313], [1.259, 0.727, -2.313], [2.518, 2.907, -2.313], [1.259, 5.088, -2.313], [3.777, 0.727, -2.313], [-1.259, 3.634, -1.799], [-2.518, 5.814, -1.799], [0.0, 1.454, -1.799], [1.259, 3.634, -1.799], [0.0, 5.814, -1.799], [2.518, 1.454, -1.799], [3.777, 3.634, -1.799], [2.518, 5.814, -1.799], [5.036, 1.454, -1.799], [-1.259, 3.634, -0.257], [-2.518, 5.814, -0.257], [0.0, 1.454, -0.257], [1.259, 3.634, -0.257], [0.0, 5.814, -0.257], [2.518, 1.454, -0.257], [3.777, 3.634, -0.257], [2.518, 5.814, -0.257], [5.036, 1.454, -0.257], [0.0, 4.361, 0.257], [-1.259, 6.541, 0.257], [1.259, 2.18, 0.257], [2.518, 4.361, 0.257], [1.259, 6.541, 0.257], [3.777, 2.18, 0.257], [5.036, 4.361, 0.257], [0.0, 0.0, 0.257], [-1.259, 2.18, 0.257], [0.0, 4.361, 1.799], [-1.259, 6.541, 1.799], [1.259, 2.18, 1.799], [2.518, 4.361, 1.799], [1.259, 6.541, 1.799], [3.777, 2.18, 1.799], [5.036, 4.361, 1.799], [0.0, 0.0, 1.799], [-1.259, 2.18, 1.799], [1.259, 5.088, 2.313], [3.777, 0.727, 2.313], [2.518, 2.907, 2.313], [3.777, 5.088, 2.313], [6.294, 0.727, 2.313], [5.036, 2.907, 2.313], [-1.259, 5.088, 2.313], [1.259, 0.727, 2.313], [0.0, 2.907, 2.313], [1.261, 5.089, 3.853], [3.772, 0.729, 3.851], [2.514, 2.91, 3.852], [3.774, 5.09, 3.853], [6.293, 0.727, 3.852], [5.03, 2.908, 3.849], [-1.262, 5.09, 3.851], [1.262, 0.726, 3.852], [-0.002, 2.907, 3.852], [2.517, 5.816, 4.364], [5.032, 1.453, 4.362], [-2.515, 5.813, 4.366], [2.516, 1.454, 4.364], [-1.264, 3.638, 4.364], [0.002, 1.454, 4.36], [-0.003, 5.812, 4.358], [1.257, 3.636, 4.36], [3.772, 3.637, 4.36], [5.032, 1.454, 5.904], [2.515, 5.823, 5.911], [0.004, 1.459, 5.905], [3.771, 3.638, 5.905], [2.516, 1.451, 5.912], [1.25, 3.635, 5.911], [-2.518, 5.813, 5.918], [-1.267, 3.633, 5.912], [-0.005, 5.81, 5.909], [3.772, 2.184, 6.402], [1.25, 6.544, 6.407], [0.006, 0.012, 6.411], [6.294, 2.176, 6.408], [5.022, 4.356, 6.417], [2.512, 4.367, 6.414], [2.524, -0.006, 6.413], [-0.011, 4.354, 6.418], [1.262, 2.182, 6.415], [3.773, 2.183, 7.966], [1.259, 6.539, 7.981], [0.014, 0.013, 7.993], [1.275, 2.184, 7.995], [-1.258, 2.177, 7.99], [-0.019, 4.344, 8.0], [2.5, 4.388, 7.999], [5.016, 4.358, 8.031], [-1.254, 6.536, 8.022], [5.026, 2.877, 8.447], [3.798, 0.743, 8.439], [1.22, 5.093, 8.45], [3.756, 5.122, 8.452], [1.289, 0.733, 8.457], [2.531, 2.935, 8.444], [6.294, 0.717, 8.433], [0.005, 2.884, 8.453], [-1.279, 5.065, 8.46], [4.892, 1.601, 10.325], [3.321, 6.046, 10.393], [-1.832, 4.514, 10.453], [2.018, 0.686, 10.461], [0.814, 5.245, 10.497], [2.73, 3.266, 10.5], [0.037, 2.591, 10.517], [3.882, 4.658, 12.637], [5.96, 2.83, 12.666], [-0.934, 5.648, 12.686], [1.74, 6.596, 12.65], [3.317, 1.828, 12.696], [0.57, 0.944, 12.696], [1.177, 3.735, 12.755], [2.258, 5.008, 14.872], [-2.606, 5.918, 14.869], [6.554, 1.267, 14.878], [4.384, 3.129, 14.876], [3.874, 0.309, 14.881], [1.704, 2.174, 14.898], [-0.466, 4.051, 14.886], [3.329, 6.236, 17.058], [2.248, 0.624, 17.066], [0.081, 2.496, 17.072], [-2.077, 4.363, 17.064], [4.937, 1.564, 17.062], [2.779, 3.436, 17.07], [0.629, 5.297, 17.061], [0.639, 0.943, 19.248], [3.314, 1.889, 19.253], [1.152, 3.746, 19.255], [-0.996, 5.596, 19.242], [-1.546, 2.797, 19.254], [3.865, 4.677, 19.258], [1.72, 6.54, 19.235]]}, "structure_relaxed_in_r2scan": {"lattice_angstrom": [[7.553, 0.0, 0.0], [-3.777, 6.541, 0.0], [-2.248, -1.8, 34.106]], "species": ["Pd", "Pd", "Pd", "Pd", "Pd", "Pd", "Pd", "Pd", "Pd", "Pd", "Pd", "Pd", "Pd", "Pd", "C", "C", "C", "C", "C", "C", "C", "C", "C", "C", "C", "C", "C", "C", "C", "C", "C", "C", "C", "C", "C", "C", "C", "C", "C", "C", "C", "C", "C", "C", "C", "C", "C", "C", "C", "C", "C", "C", "C", "C", "C", "C", "C", "C", "C", "C", "C", "C", "C", "C", "C", "C", "C", "C", "C", "C", "C", "C", "C", "C", "C", "C", "C", "C", "C", "C", "C", "C", "C", "C", "C", "C", "C", "C", "C", "C", "C", "C", "C", "C", "C", "C", "C", "C", "C", "C", "C", "C", "C", "C", "C", "C", "C", "C", "C", "C", "C", "C", "C", "C", "C", "C", "C", "C", "C", "C", "C", "C", "C", "C", "C", "C", "C", "C", "C", "C", "C", "C", "C", "C", "C", "C", "C", "C", "C", "C", "C", "C", "C", "C", "C", "C", "C", "C", "C", "C", "C", "C", "C", "C", "C", "C", "C", "C", "C", "C", "C", "C", "C", "C", "C", "C", "C", "C", "C", "C", "C", "C", "C", "C", "C", "C", "Pd", "Pd", "Pd", "Pd", "Pd", "Pd", "Pd", "Pd", "Pd", "Pd", "Pd", "Pd", "Pd", "Pd", "Pd", "Pd", "Pd", "Pd", "Pd", "Pd", "Pd", "Pd", "Pd", "Pd", "Pd", "Pd", "Pd", "Pd", "Pd", "Pd", "Pd", "Pd", "Pd", "Pd", "Pd"], "cartesian_positions_angstrom": [[6.168, 2.163, -12.743], [0.729, 0.242, -12.678], [1.337, 3.048, -12.692], [3.465, 1.265, -12.668], [1.773, 5.838, -12.652], [3.954, 4.072, -12.633], [-0.861, 4.967, -12.612], [6.584, 0.602, -10.504], [-0.226, 3.28, -10.487], [4.667, 2.585, -10.478], [1.672, 1.372, -10.444], [0.198, 6.443, -10.427], [-2.399, 5.177, -10.366], [2.273, 4.282, -10.33], [6.318, 0.721, -8.466], [3.794, 0.699, -8.479], [1.278, 0.764, -8.467], [-1.296, 5.088, -8.471], [5.02, 2.879, -8.464], [-0.01, 2.928, -8.465], [3.811, 5.088, -8.463], [1.292, 5.077, -8.476], [2.515, 2.943, -8.478], [-0.003, 5.794, -8.032], [2.54, 1.467, -8.029], [0.009, 1.47, -8.004], [5.045, 1.434, -8.007], [-1.278, 3.632, -8.005], [-2.515, 5.84, -7.984], [2.537, 5.816, -8.008], [3.789, 3.637, -7.993], [1.252, 3.638, -7.976], [0.005, 1.46, -6.424], [2.535, 1.462, -6.429], [5.038, 1.444, -6.424], [-0.002, 5.801, -6.429], [-1.267, 3.636, -6.42], [2.529, 5.814, -6.426], [-2.516, 5.832, -6.414], [3.782, 3.637, -6.419], [1.255, 3.637, -6.414], [2.525, 0.006, -5.921], [5.039, -0.008, -5.925], [-1.26, 2.179, -5.921], [3.785, 2.182, -5.917], [-2.517, 4.365, -5.912], [-0.006, 4.358, -5.914], [1.264, 2.18, -5.918], [2.523, 4.362, -5.916], [-0.0, 0.009, -5.913], [2.521, 0.004, -4.372], [0.0, 4.359, -4.367], [3.78, 2.182, -4.365], [6.291, 2.181, -4.369], [1.26, 6.541, -4.371], [5.038, 4.366, -4.365], [1.265, 2.182, -4.368], [2.519, 4.364, -4.365], [7.552, -0.001, -4.365], [5.034, 2.911, -3.854], [3.778, 5.085, -3.853], [6.293, 0.728, -3.856], [0.0, 2.904, -3.857], [-1.255, 5.091, -3.856], [1.26, 0.73, -3.856], [2.52, 2.909, -3.856], [1.258, 5.091, -3.857], [3.778, 0.727, -3.858], [5.036, 2.907, -2.313], [3.777, 5.088, -2.313], [6.294, 0.727, -2.313], [0.0, 2.907, -2.313], [-1.259, 5.088, -2.313], [1.259, 0.727, -2.313], [2.518, 2.907, -2.313], [1.259, 5.088, -2.313], [3.777, 0.727, -2.313], [-1.259, 3.634, -1.799], [-2.518, 5.814, -1.799], [0.0, 1.454, -1.799], [1.259, 3.634, -1.799], [0.0, 5.814, -1.799], [2.518, 1.454, -1.799], [3.777, 3.634, -1.799], [2.518, 5.814, -1.799], [5.036, 1.454, -1.799], [-1.259, 3.634, -0.257], [-2.518, 5.814, -0.257], [0.0, 1.454, -0.257], [1.259, 3.634, -0.257], [0.0, 5.814, -0.257], [2.518, 1.454, -0.257], [3.777, 3.634, -0.257], [2.518, 5.814, -0.257], [5.036, 1.454, -0.257], [0.0, 4.361, 0.257], [-1.259, 6.541, 0.257], [1.259, 2.18, 0.257], [2.518, 4.361, 0.257], [1.259, 6.541, 0.257], [3.777, 2.18, 0.257], [5.036, 4.361, 0.257], [0.0, 0.0, 0.257], [-1.259, 2.18, 0.257], [0.0, 4.361, 1.799], [-1.259, 6.541, 1.799], [1.259, 2.18, 1.799], [2.518, 4.361, 1.799], [1.259, 6.541, 1.799], [3.777, 2.18, 1.799], [5.036, 4.361, 1.799], [0.0, 0.0, 1.799], [-1.259, 2.18, 1.799], [1.259, 5.088, 2.313], [3.777, 0.727, 2.313], [2.518, 2.907, 2.313], [3.777, 5.088, 2.313], [6.294, 0.727, 2.313], [5.036, 2.907, 2.313], [-1.259, 5.088, 2.313], [1.259, 0.727, 2.313], [0.0, 2.907, 2.313], [1.256, 5.091, 3.859], [3.78, 0.727, 3.856], [2.515, 2.902, 3.856], [3.784, 5.088, 3.858], [6.291, 0.719, 3.854], [5.031, 2.91, 3.855], [-1.26, 5.08, 3.856], [1.258, 0.728, 3.854], [0.001, 2.906, 3.854], [2.523, 5.81, 4.367], [5.037, 1.455, 4.364], [-2.51, 5.814, 4.37], [2.52, 1.445, 4.366], [-1.262, 3.628, 4.371], [-0.004, 1.45, 4.368], [-0.006, 5.813, 4.367], [1.258, 3.635, 4.37], [3.77, 3.634, 4.368], [5.037, 1.448, 5.916], [2.52, 5.82, 5.916], [0.007, 1.455, 5.916], [3.768, 3.632, 5.915], [2.517, 1.45, 5.918], [1.259, 3.628, 5.922], [-2.511, 5.808, 5.921], [-1.265, 3.63, 5.923], [-0.0, 5.805, 5.921], [3.775, 2.18, 6.417], [1.257, 6.536, 6.425], [0.016, 0.004, 6.418], [6.298, 2.172, 6.424], [5.019, 4.35, 6.43], [2.514, 4.369, 6.421], [2.527, -0.012, 6.427], [-0.006, 4.348, 6.43], [1.264, 2.177, 6.427], [3.77, 2.179, 7.978], [1.262, 6.535, 8.003], [0.02, 0.009, 7.986], [1.274, 2.181, 8.007], [-1.254, 2.167, 8.007], [-0.016, 4.34, 8.01], [2.502, 4.378, 8.01], [5.013, 4.352, 8.037], [-1.251, 6.524, 8.019], [5.028, 2.871, 8.475], [3.786, 0.739, 8.473], [1.223, 5.088, 8.465], [3.755, 5.118, 8.472], [1.293, 0.728, 8.469], [2.531, 2.928, 8.461], [6.309, 0.698, 8.464], [0.004, 2.882, 8.476], [-1.279, 5.056, 8.481], [4.877, 1.688, 10.334], [3.285, 6.131, 10.368], [-1.862, 4.53, 10.436], [2.051, 0.702, 10.433], [0.79, 5.263, 10.482], [2.712, 3.302, 10.483], [0.027, 2.599, 10.512], [3.85, 4.696, 12.613], [5.936, 2.851, 12.669], [-0.956, 5.649, 12.673], [1.721, 6.62, 12.634], [3.296, 1.838, 12.686], [0.566, 0.947, 12.672], [1.152, 3.743, 12.747], [2.25, 5.013, 14.864], [-2.62, 5.923, 14.859], [6.545, 1.276, 14.867], [4.365, 3.138, 14.874], [3.868, 0.316, 14.874], [1.688, 2.179, 14.892], [-0.48, 4.064, 14.889], [3.341, 6.25, 17.044], [2.257, 0.64, 17.05], [0.081, 2.508, 17.064], [-2.074, 4.379, 17.057], [4.943, 1.576, 17.057], [2.787, 3.447, 17.066], [0.64, 5.308, 17.048], [0.676, 0.965, 19.226], [3.339, 1.921, 19.248], [1.174, 3.769, 19.241], [-0.963, 5.622, 19.226], [-1.53, 2.821, 19.246], [3.896, 4.705, 19.248], [1.747, 6.555, 19.212]]}}, {"contact_face": "(111)", "contact_strains_percent": [5.2, 5.2], "area_angstrom2": 22.0, "formula": "C57Pd21", "electron_barrier_eV": 4.18, "hole_barrier_eV": 1.12, "interface_energy_J_per_m2": 3.41, "rough_electron_barriers_at_the_semiconductors_upper_and_lower_faces_from_the_field_in_its_middle_eV": [4.33, 4.03], "k_mesh": [6, 6, 1], "largest_force_eV_per_angstrom": 0.293, "relaxation_settled": true, "thickest_mixed_layer_angstrom": 0.0, "contact_atoms": 21, "contact_atoms_over_3.6_angstrom_from_the_semiconductors": 14, "structure_from_the_learned_potential": {"lattice_angstrom": [[5.035, 0.0, 0.0], [-2.518, 4.361, 0.0], [-0.029, 1.416, 29.947]], "species": ["Pd", "Pd", "Pd", "Pd", "Pd", "Pd", "C", "C", "C", "C", "C", "C", "C", "C", "C", "C", "C", "C", "C", "C", "C", "C", "C", "C", "C", "C", "C", "C", "C", "C", "C", "C", "C", "C", "C", "C", "C", "C", "C", "C", "C", "C", "C", "C", "C", "C", "C", "C", "C", "C", "C", "C", "C", "C", "C", "C", "C", "C", "C", "C", "C", "C", "C", "Pd", "Pd", "Pd", "Pd", "Pd", "Pd", "Pd", "Pd", "Pd", "Pd", "Pd", "Pd", "Pd", "Pd", "Pd"], "cartesian_positions_angstrom": [[-0.411, 2.236, -10.593], [2.172, 3.66, -10.598], [2.114, 0.718, -10.588], [0.377, 0.876, -8.398], [0.604, 3.636, -8.403], [2.882, 2.083, -8.392], [2.532, 1.485, -6.403], [1.227, 3.636, -6.397], [0.015, 1.424, -6.4], [-1.265, 3.632, -6.402], [2.507, 4.347, -5.95], [2.508, 0.017, -5.965], [-1.24, 2.175, -5.952], [1.256, 2.178, -5.94], [2.51, 0.008, -4.365], [1.256, 2.182, -4.36], [2.514, 4.353, -4.361], [-1.25, 2.182, -4.361], [1.249, 0.73, -3.856], [-0.003, 2.911, -3.856], [3.776, 0.728, -3.864], [2.52, 2.906, -3.867], [1.259, 0.727, -2.313], [0.0, 2.907, -2.313], [3.777, 0.727, -2.313], [2.518, 2.907, -2.313], [2.518, 1.454, -1.799], [1.259, 3.634, -1.799], [0.0, 1.454, -1.799], [-1.259, 3.634, -1.799], [2.518, 1.454, -0.257], [1.259, 3.634, -0.257], [0.0, 1.454, -0.257], [-1.259, 3.634, -0.257], [-1.259, 2.18, 0.257], [-2.518, 4.361, 0.257], [1.259, 2.18, 0.257], [0.0, 4.361, 0.257], [-1.259, 2.18, 1.799], [-2.518, 4.361, 1.799], [1.259, 2.18, 1.799], [0.0, 4.361, 1.799], [0.0, 2.907, 2.313], [1.259, 0.727, 2.313], [2.518, 2.907, 2.313], [3.777, 0.727, 2.313], [0.002, 2.907, 3.86], [1.254, 0.722, 3.857], [2.52, 2.91, 3.86], [3.774, 0.725, 3.856], [-1.249, 3.636, 4.363], [1.262, 3.637, 4.366], [-0.003, 1.444, 4.363], [2.51, 1.458, 4.358], [-1.235, 3.643, 5.93], [2.504, 1.465, 5.936], [0.004, 1.43, 5.93], [1.263, 3.634, 5.957], [-2.493, 4.333, 6.41], [1.227, 2.177, 6.416], [2.534, 0.03, 6.412], [-1.253, 2.183, 6.41], [-1.259, 2.18, 7.918], [2.819, 0.509, 8.521], [0.668, 2.183, 8.524], [-2.224, 3.846, 8.524], [-1.253, 2.176, 10.58], [1.264, 0.722, 10.819], [1.264, 3.628, 10.823], [-0.435, 0.755, 12.907], [2.141, 2.172, 12.908], [-0.438, 3.594, 12.907], [0.428, 2.172, 15.054], [-2.1, 3.63, 15.054], [2.938, 0.712, 15.054], [1.262, 3.621, 17.205], [1.264, 0.717, 17.199], [-1.257, 2.17, 17.198]]}, "structure_relaxed_in_r2scan": {"lattice_angstrom": [[5.035, 0.0, 0.0], [-2.518, 4.361, 0.0], [-0.023, 1.42, 29.93]], "species": ["Pd", "Pd", "Pd", "Pd", "Pd", "Pd", "C", "C", "C", "C", "C", "C", "C", "C", "C", "C", "C", "C", "C", "C", "C", "C", "C", "C", "C", "C", "C", "C", "C", "C", "C", "C", "C", "C", "C", "C", "C", "C", "C", "C", "C", "C", "C", "C", "C", "C", "C", "C", "C", "C", "C", "C", "C", "C", "C", "C", "C", "C", "C", "C", "C", "C", "C", "Pd", "Pd", "Pd", "Pd", "Pd", "Pd", "Pd", "Pd", "Pd", "Pd", "Pd", "Pd", "Pd", "Pd", "Pd"], "cartesian_positions_angstrom": [[-0.404, 2.233, -10.566], [2.164, 3.659, -10.569], [2.117, 0.731, -10.555], [0.388, 0.866, -8.366], [0.583, 3.647, -8.374], [2.902, 2.117, -8.355], [2.532, 1.48, -6.399], [1.236, 3.638, -6.404], [0.016, 1.435, -6.397], [-1.262, 3.634, -6.432], [2.512, 4.351, -5.943], [2.511, 0.012, -5.952], [-1.246, 2.184, -5.944], [1.261, 2.187, -5.939], [2.514, 0.014, -4.364], [1.262, 2.188, -4.362], [2.513, 4.356, -4.36], [-1.25, 2.184, -4.36], [1.26, 0.732, -3.861], [0.001, 2.916, -3.862], [3.775, 0.729, -3.861], [2.52, 2.91, -3.854], [1.259, 0.727, -2.313], [0.0, 2.907, -2.313], [3.777, 0.727, -2.313], [2.518, 2.907, -2.313], [2.518, 1.454, -1.799], [1.259, 3.634, -1.799], [0.0, 1.454, -1.799], [-1.259, 3.634, -1.799], [2.518, 1.454, -0.257], [1.259, 3.634, -0.257], [0.0, 1.454, -0.257], [-1.259, 3.634, -0.257], [-1.259, 2.18, 0.257], [-2.518, 4.361, 0.257], [1.259, 2.18, 0.257], [0.0, 4.361, 0.257], [-1.259, 2.18, 1.799], [-2.518, 4.361, 1.799], [1.259, 2.18, 1.799], [0.0, 4.361, 1.799], [0.0, 2.907, 2.313], [1.259, 0.727, 2.313], [2.518, 2.907, 2.313], [3.777, 0.727, 2.313], [0.006, 2.907, 3.861], [1.258, 0.729, 3.858], [2.516, 2.909, 3.855], [3.776, 0.726, 3.863], [-1.25, 3.634, 4.366], [1.259, 3.632, 4.366], [-0.002, 1.448, 4.368], [2.512, 1.462, 4.365], [-1.243, 3.64, 5.933], [2.5, 1.463, 5.925], [0.0, 1.434, 5.932], [1.261, 3.635, 5.944], [-2.505, 4.328, 6.418], [1.228, 2.186, 6.408], [2.541, 0.03, 6.404], [-1.264, 2.176, 6.413], [-1.26, 2.171, 7.926], [2.81, 0.483, 8.514], [0.687, 2.168, 8.516], [-2.243, 3.849, 8.518], [-1.258, 2.169, 10.626], [1.256, 0.709, 10.808], [1.257, 3.617, 10.829], [-0.428, 0.752, 12.922], [2.14, 2.164, 12.921], [-0.439, 3.594, 12.928], [0.432, 2.168, 15.06], [-2.1, 3.626, 15.061], [2.944, 0.71, 15.061], [1.264, 3.617, 17.198], [1.266, 0.714, 17.205], [-1.256, 2.169, 17.199]]}}], "run_times": ["structure search with the learned potential PET-MAD, 3 runs (78 to 211 atoms): 608 to 1,178 s each on 16 vCPUs (AMD EPYC).", "r²SCAN relaxation in our DFT code, 3 runs (78 to 211 atoms): 131 to 439 s each on 16 vCPUs (AMD EPYC, Intel Xeon).", "r²SCAN single point in our DFT code (211 atoms): 1,084 s on 16 vCPUs (AMD EPYC).", "r²SCAN single point in our DFT code, 2 runs (78 to 211 atoms): 55 to 204 s each on 16 vCPUs (AMD EPYC)."]}